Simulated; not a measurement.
{"formula": "CaPd6Au6", "space_group": "Immm", "property": "Mössbauer parameters", "of": {"nucleus": "197Au"}, "method": {"name": "r²SCAN", "program": "dft", "known_error": "Those of linear gold(I) were 11 to 38% too small, and those of square-planar gold(III) up to 1.9 mm/s off, most of all where the measured one is near zero."}, "notes": ["Spin–orbit coupling is left out, which can move the gradients at and beside Au. In our tests it moved some heavy elements' by next to nothing, and Bi's in Bi₂Se₃ by over half."], "values": {"sites": {"Au1": {"isomer_shift_mm_per_s": null, "quadrupole_splitting_mm_per_s": 1.61, "Vzz_1e21_V_per_m2": 15.1, "asymmetry": 0.18, "Vzz_axis": "along b (along its bonds to Au and Ca)"}, "Au2": {"isomer_shift_mm_per_s": null, "quadrupole_splitting_mm_per_s": -1.43, "Vzz_1e21_V_per_m2": -13.3, "asymmetry": 0.22, "Vzz_axis": "along b"}, "Au3": {"isomer_shift_mm_per_s": null, "quadrupole_splitting_mm_per_s": -1.85, "Vzz_1e21_V_per_m2": -17.4, "asymmetry": 0.08, "Vzz_axis": "along b"}}}, "structure": {"cell": {"a": 5.383, "b": 9.192, "c": 9.253}, "sites": [["Ca", "2a", 0, 0, 0], ["Pd", "4h", 0, 0.2669, 0.5], ["Pd", "8k", 0.25, 0.25, 0.25], ["Au", "4g", 0, 0.3369, 0], ["Au", "4i", 0, 0, 0.3458], ["Au", "4j", 0.5, 0, 0.197]], "relaxed_in": "r²SCAN", "starting_structure": "a calculated one from the Alexandria database"}, "ground_state": {"method": "r²SCAN", "program": "dft", "energy_above_hull_meV_per_atom": 41, "magnetic_order": "none"}, "notes_on_the_results": {"notes": ["The parameters are for atoms at rest. Velocities are for the γ ray of 77.3 keV. The splitting has the sign of eQVzz, for the ground level's tabulated quadrupole moment Q of +547 mb (Stone, IAEA, INDC(NDS)-0833, 2021). A site's number counts its element's sites in the structure's order.", "At Au1 the isomer shift comes out as +0.59 mm/s.", "At Au2 the isomer shift comes out as +0.36 mm/s.", "At Au3 the isomer shift comes out as +1.66 mm/s.", "By Löwdin's projections in the DFT code, Au1's d orbitals hold 9.76 electrons, and dxy + dx²−y² − (dxz + dyz)/2 − dz² is −0.04, with z along the axis of Vzz; Au2's d orbitals hold 9.76 electrons, and dxy + dx²−y² − (dxz + dyz)/2 − dz² is +0.05, with z along the axis of Vzz; Au3's d orbitals hold 9.74 electrons, and dxy + dx²−y² − (dxz + dyz)/2 − dz² is +0.05, with z along the axis of Vzz. These counts move charge from anions to cations, so they compare only between sites with like neighbours, and to about 0.03 electron. A positive imbalance makes Vzz more positive, but uneven p orbitals, which aren't counted, often outweigh it.", "The isomer shift is against a source in Pt, from the density at the nucleus by a straight line that is fitted to the measured shifts of 12 sites. It misses those by nearly a fifth of their range, so the shift isn't given as a value."]}, "run_times": {"this_property": ["r²SCAN single point with electric field gradients (13 atoms, 864 k-points): 1.7 min on 4 vCPUs (Intel Xeon).", "r²SCAN single point with electric field gradients on a coarser k-mesh as a check (13 atoms, 384 k-points): 78 s on 4 vCPUs (Intel Xeon).", "r²SCAN single point (13 atoms, 384 k-points): 21 s on 16 vCPUs (Intel Xeon).", "Together these used 18 vCPU-minutes."]}}